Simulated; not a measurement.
{"formula": "Pd4Cu3Sb", "space_group": "Pmma", "property": "band gap", "method": {"name": "HSE06, without phonons or spin–orbit coupling, but for the values that name the coupling", "program": "dft", "known_error": "In our tests HSE06 closed several narrow gaps, of up to 0.3 eV, and an optical one of 0.75 eV. A zero can also be false where the real crystal has a lower symmetry."}, "structure": {"cell": {"a": 8.936, "b": 5.654, "c": 4.546}, "sites": [["Pd", "4g", 0, 0.2438, 0], ["Pd", "4k", 0.25, 0.2458, 0.4037], ["Cu", "2c", 0, 0, 0.5], ["Cu", "2e", 0.25, 0, 0.9008], ["Cu", "2f", 0.25, 0.5, 0.9117], ["Sb", "2d", 0, 0.5, 0.5]], "relaxed_in": "r²SCAN", "starting_structure": "a calculated one from the Alexandria database"}, "values": {"band_gap_eV": 0.0, "band_gap_with_spin_orbit_eV": 0.0}, "ground_state": {"method": "r²SCAN", "program": "dft", "energy_above_hull_meV_per_atom": 23, "band_gap_eV": 0.0, "band_gap_with_spin_orbit_eV": 0.0, "magnetic_order": "none"}, "notes_on_the_results": {"notes": ["When HSE06 is made self-consistent with spin–orbit coupling, there is still no gap."]}, "run_times": {"this_property": ["HSE06 single point with band energies (16 atoms, 90 k-points, bands at 10 k-points): 4.5 min on 16 vCPUs (AMD EPYC).", "r²SCAN+SOC single point with band energies (16 atoms, 120 k-points, with a search for the band edges over many further k-points): 75 s on 16 vCPUs (Intel Xeon).", "HSE06+SOC single point with band energies (16 atoms, 90 k-points, bands at 2 k-points): 29 min on 8 vCPUs (Intel Xeon).", "Together these used 5.4 vCPU-hours."]}}